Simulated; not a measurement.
{"formula": "Na3As", "space_group": "P6_3/mmc", "property": "point defect", "of": {"defect": "S on As's site"}, "method": {"name": "HSE06 supercell at one k-point, with the atoms held where r²SCAN left them after a search in PBEsol, and corrected for its size", "program": "VASP 6.6.1, with our DFT code for the band gap and the permittivities, and pydefect 0.10.1 for the correction"}, "notes": ["Charges from +1 to −1 were calculated, in a supercell of 48 atoms whose images lie 10.1 Å apart. There, at one mean-value k-point, away from Γ, VASP relaxed ten defect structures with PBEsol, and then, with r²SCAN, the best at each charge that the defect held. A relaxation stops, often at its first step in the second functional, once it is predicted to gain under 4 meV more in the first or 8 meV in the second, and that gain is counted. One that runs out of steps may have up to 50 meV left. The size correction (after Kumagai and Oba) uses a static permittivity of 12.2 to 13.4 by axis.", "Only the nearest neighbours are listed, so longer bonds may be left out.", "A shallow level's depth isn't the hybrid's own, since the model takes its mass and permittivity from the study in r²SCAN."], "caution": "Some of these results are doubtful; see the notes after them.", "values": {"host_band_gap_eV": 0.74, "stable_charges": [1, 0], "further_charges_may_be_stable": true, "transition_levels": [{"charges": "+1/0", "above_valence_band_eV": 0.74, "below_conduction_band_eV": 0.0, "kind": "shallow donor"}]}, "structure": {"cell": {"a": 5.04, "c": 8.976}, "sites": [["Na", "2b", 0, 0, 0.25], ["Na", "4f", "1/3", "2/3", 0.5808], ["As", "2c", "1/3", "2/3", 0.25]], "relaxed_in": "r²SCAN", "starting_structure": "a calculated one from the Materials Project"}, "ground_state": {"method": "r²SCAN", "program": "our DFT code", "energy_above_hull_meV_per_atom": 0, "magnetic_order": "none"}, "notes_on_the_results": {"notes": ["VASP then ran HSE06 on two of the defect's structures and on the perfect cell, with the atoms held. Those are the states that were stable in r²SCAN or might become so, and the hybrid hasn't tested any other charge. The valence-band top is the perfect cell's highest level, moved by r²SCAN's step from its k-point to the true top, and the gap of 0.7 eV is HSE06's by our DFT code.", "As the Fermi level rises through the gap, the defect's charge goes from +1 to 0. (+1/0) is shallow: no deeper state of its electron was found, and a hydrogen-like model with a calculated band mass of 0.12 free-electron masses binds it by under 0.01 eV. No negative state was found to be stable in the gap.", "Counting from the valence-band top, the study from r²SCAN's energies, in the same gap, has (+1/0) shallow, under 0.01 eV from the conduction-band bottom by a hydrogen-like model.", "At a charge of +1, it has 11 Na at 2.82 to 3.48 Å, where As had 11 Na at 2.91 to 3.28 Å.", "At a charge of −1 the extra electrons spread widely from each of the search's usual starting structures that settled in PBEsol, whose conduction band lies too low. So four distorted starting structures were relaxed again at a k-point where that band lies 0.32 eV higher. None gave a settled structure with those electrons localised in the gap. A DX centre isn't ruled out.", "The remaining notes are on the crystal's structure and ground state.", "At its size, the gap in r²SCAN is typically 20 to 40% too narrow, by our tests, and can be under half the real one."], "on_the_method": {"known_error": "Twenty donors' levels were 0.13 eV from measured ones on average, but the eight deeper than 0.1 eV were 0.3 off and the worst 1.2."}}, "run_times": {"this_property": ["Our DFT code, r²SCAN single point (8 atoms, 75 k-points): 5 s on 4 vCPUs (Intel Xeon).", "Our DFT code, HSE06 single point with band energies (8 atoms, 81 k-points, bands at 1 k-point): 29 s on 16 vCPUs (Intel Xeon).", "Our DFT code, r²SCAN single point with band energies (8 atoms, 144 k-points, bands at 4 k-points): 8 s on 4 vCPUs (Intel Xeon).", "Our DFT code, r²SCAN DFPT Γ-point phonons, permittivity and Born charges with their ground state (8 atoms, 320 k-points, further k-points of its own for the field's response): 54 s on 16 vCPUs (Intel Xeon).", "pydefect, finite-size charge corrections, 11 runs: 2 to 3 s each on 4 vCPUs (AMD EPYC), summing to 25 s.", "Its runs, timed or not, include those on the perfect crystal, and the semilocal search for the defect's structures."]}}